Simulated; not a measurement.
{"formula": "BaAgSb", "space_group": "P6_3/mmc", "property": "electric field gradients and quadrupole couplings", "method": {"name": "r²SCAN+rVV10", "program": "dft", "known_error": "In our tests on 74 crystals, 83 quadrupole couplings of various elements lay typically 10% from the measured ones, and within 25% four times in five, though small ones can be far off."}, "notes": ["The gradients are for atoms at rest. Vzz is the tensor's principal value of largest size. A coupling is the size of eQVzz/h, for the isotope's tabulated quadrupole moment Q (Stone, IAEA, INDC(NDS)-0833, 2021).", "Spin–orbit coupling is left out, which can move the gradients at and beside Sb. In our tests it moved some heavy elements' by next to nothing, and Bi's in Bi₂Se₃ by over half.", "The remaining notes are on the crystal's structure and ground state.", "With spin–orbit coupling a gap in r²SCAN+rVV10 is usually too narrow, so it needn't be nearer the real one than the gap without."], "caution": "The crystal's structure or ground state is in some doubt; see the notes after the results.", "structure": {"cell": {"a": 4.842, "c": 9.206}, "sites": [["Ba", "2a", 0, 0, 0], ["Ag", "2c", "1/3", "2/3", 0.25], ["Sb", "2d", "1/3", "2/3", 0.75]], "relaxed_in": "r²SCAN+rVV10", "starting_structure": "a calculated one from the Materials Project"}, "values": {"sites": {"Ba": {"Vzz_1e21_V_per_m2": -0.81, "asymmetry": 0.0, "isotope": "137Ba", "quadrupole_coupling_size_MHz": 4.63, "highest_NQR_line_MHz": 2.32}, "Ag": {"Vzz_1e21_V_per_m2": 17.5, "asymmetry": 0.0}, "Sb": {"Vzz_1e21_V_per_m2": -14.8, "asymmetry": 0.0, "Vzz_axis": "along c", "isotope": "121Sb", "quadrupole_coupling_size_MHz": 194, "highest_NQR_line_MHz": 58.2}}}, "ground_state": {"method": "r²SCAN+rVV10", "program": "dft", "energy_above_hull_meV_per_atom": 0, "magnetic_order": "none"}, "notes_on_the_results": {"notes": ["By Löwdin's projections, Sb's p orbital along the axis of Vzz holds 1.44 electrons, and the two across it 1.31 each on average. These counts move charge from anions to cations, so they compare only between sites with like neighbours, and to about 0.03 electron. So small an imbalance says little about the gradient.", "The remaining notes are on the crystal's structure and ground state.", "In r²SCAN+rVV10, a gap as narrow as this crystal's is often half the real one, or less."]}, "run_times": {"this_property": ["r²SCAN+rVV10 single point with electric field gradients (6 atoms, 256 k-points): 10 s on 4 vCPUs (Intel Xeon).", "r²SCAN+rVV10 single point (6 atoms, 256 k-points): 13 s on 4 vCPUs (Intel Xeon).", "Together these used 92 vCPU-seconds."]}}